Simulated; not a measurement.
{"formula": "Y2MgFeC", "space_group": "P4/mmm", "property": "surface energy and work function", "of": {"face": "(1 1 0)", "terminations": ["MgFeC, with 2 Y at 1.79 Å beneath it as cut", "2 Y, with MgFeC at 1.79 Å beneath it as cut"]}, "method": {"name": "r²SCAN on a slab", "program": "dft", "known_error": "In our r²SCAN tests on four faces of Fe and Ni, work functions were 0.25 to 1.0 eV too low, and Fe's mean surface energy matched measurement; other magnets' are untested."}, "notes": ["The slab was started in the crystal's magnetic order, and no other was tried at the face.", "The surface stress is rough: in our test on one face of a metal, it went from 0.8 to 1.9 N/m with the mesh and the thickness.", "The moments are sizes, for each element's outermost atoms, however deep those lie. Each is within a sphere whose radius is about 0.4 of its atom's shortest bond, so a change in that bond at the face changes the value by that alone.", "The slab's two sides differ, so its energy and stress are their means, and any pair of numbers is in the order of the terminations.", "The slab is bare and stoichiometric. A learned potential (PET-OMat) chose its cut and starting positions, from which r²SCAN relaxed it, with its middle held. A reconstruction may have been missed, and no other thickness was tried.", "The remaining notes are on the crystal's structure and ground state.", "r²SCAN puts the magnetic metals Cr, Fe and Co too low in energy beside many of their compounds, so one that has been made can seem unstable, most of all where that element is among its competing phases.", "r²SCAN can give a metal moments that are too large, or that the real one lacks, and can choose the wrong order."], "structure": {"cell": {"a": 5.069, "c": 3.791}, "sites": [["Y", "2e", 0, 0.5, 0.5], ["Mg", "1a", 0, 0, 0], ["Fe", "1c", 0.5, 0.5, 0], ["C", "1d", 0.5, 0.5, 0.5]], "relaxed_in": "r²SCAN", "starting_structure": "a calculated one from the Open Quantum Materials Database", "slab": {"atoms": 30, "thickness_A": 10.8, "surface_cell": {"a": 7.17, "b": 7.58, "gamma": 90.0}}}, "values": {"mean_surface_energy_J_per_m2": 1.33, "work_function_eV": [3.41, 3.16], "mean_tensile_surface_stress_averaged_over_directions_N_per_m": 0.8, "outer_atoms_move_out_from_slab_middle_A": [{"Fe": -0.33, "C": -0.3, "Mg": 0.38}, {"Y": -0.07}], "moment_within_spheres_of_topmost_atoms_μB": [{"Fe": 2.36}, {"Fe": 2.05}], "their_moment_within_spheres_in_the_crystal_μB": [{"Fe": 2.03}, {"Fe": 2.03}]}, "ground_state": {"method": "r²SCAN", "program": "dft", "energy_above_hull_meV_per_atom": 57, "magnetic_order": "antiferromagnetic"}, "notes_on_the_results": {"notes": ["The cut breaks 14.7 Y–Fe (3.16 Å), 14.7 Y–Mg (3.16 Å), 7.4 Mg–Fe (3.58 Å), 7.4 Y–C (2.53 Å) and 7.4 Y–Y (3.58 Å) bonds per nm², for the two new faces together.", "Another cut of this face gives 1.36 J/m²."]}, "run_times": {"this_property": ["The learned potential PET-OMat, first guess at the structure, which DFT may not use (10 atoms): 7 s on 4 vCPUs (Intel Xeon).", "The learned potential PET-OMat, screening and relaxations of candidate slabs, 3 runs (at most 96 atoms): from 46 s (1 face) to 5.3 min (12 faces) on 16 vCPUs, summing to 7.2 min.", "r²SCAN relaxation in a fixed cell, 5 runs (spin-polarised, cell with vacuum): from 2.1 min (30 atoms, 30 k-points, 5 steps) to 4.3 min (30 atoms, 40 k-points, 5 steps) on 16 vCPUs, summing to 16 min.", "r²SCAN single point, 9 runs (spin-polarised): from 13 s (10 atoms, 1,089 k-points) to 8.5 min (30 atoms, 64 k-points, cell with vacuum) on 16 vCPUs, summing to 26 min.", "Together these used 13 vCPU-hours.", "These runs were for 5 cuts of its faces together."]}}